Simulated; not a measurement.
{"formula": "BaIr2GaB", "space_group": "I4mm", "property": "plasma frequency and Fermi velocity", "method": {"name": "r²SCAN", "program": "The DFT code and BoltzTraP2 26.3.1", "known_error": "In our tests on 28 metals, its plasma frequencies missed the measured ones by 13% in the median and were mostly too high, most of all in the magnets Fe and FeSn, at 1.7 and 2.6 times the measured."}, "notes": ["BoltzTraP2 interpolated the bands from 525 irreducible k-points. The sums over the Fermi surface are at 300 K, without spin–orbit coupling. The plasma frequency is Drude's, unscreened. All electrons are taken to have one mean free path λ, which isn't calculated. Correlations that make electrons heavier are left out."], "structure": {"cell": {"a": 4.082, "c": 11.988}, "sites": [["Ba", "2a", 0, 0, 0], ["Ir", "4b", 0, 0.5, 0.2221], ["Ga", "2a", 0, 0, 0.3389], ["B", "2a", 0, 0, 0.6812]], "relaxed_in": "r²SCAN", "starting_structure": "a calculated one from the Open Quantum Materials Database"}, "values": {"plasma_frequency_eV": 1.68, "rms_fermi_velocity_1e5_m_per_s": 3.93, "resistivity_times_mean_free_path_1e-16_ohm_m2": 74.1, "lowest_plasma_frequency_eV": 1.34, "highest_plasma_frequency_eV": 1.82, "resistivity_times_mean_free_path_along_best_axis_1e-16_ohm_m2": 65.5, "resistivity_times_mean_free_path_along_worst_axis_1e-16_ohm_m2": 100}, "ground_state": {"method": "r²SCAN", "program": "dft", "energy_above_hull_meV_per_atom": 28, "magnetic_order": "none"}, "notes_on_the_results": {"notes": ["The plasma frequency is 1.82 eV in the ab plane and 1.34 along c, with a root mean square of 1.68. On their own k-mesh, these sums have 0.14 states per eV and atom at the Fermi level.", "The resistivity times λ is 65.5 × 10⁻¹⁶ Ω m² in the ab plane and 100 along c, with a harmonic mean of 74.1."]}, "run_times": {"this_property": ["r²SCAN single point with band energies, 4 runs (5 atoms, 512 k-points): from 19 s (bands at 87 k-points) to 27 s (bands at 320 k-points) on 4 vCPUs (AMD EPYC), summing to 97 s.", "r²SCAN single point with band energies (5 atoms, 512 k-points, bands at 525 k-points): 11 s on 16 vCPUs (AMD EPYC).", "BoltzTraP2, band interpolation and Boltzmann transport, 3 runs (5 atoms, 3 bands): from 3 s (187 irreducible k-points) to 4 s (87 irreducible k-points) on 4 vCPUs (AMD EPYC), summing to 10 s.", "Together these used 10 vCPU-minutes."]}}